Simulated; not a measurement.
{"material": "ZrIr", "structure_type": "space group Cmcm", "space_group": "Cmcm (63)", "method": "Plane-wave PAW DFT, on a perfect, fully ordered crystal. r²SCAN, PBEsol and RPBE each relaxed it at 0 K within its space group, and searched its primitive cell for a lower electronic or magnetic state. Each keeps its own lattice. The main method is r²SCAN, whose lattice and moments any further method takes, with no such search. Spin–orbit coupling is left out unless it's named. The linearised Boltzmann equation was solved with harmonic phonons and their couplings from density-functional perturbation theory. It leaves out thermal expansion, anharmonicity, defects, and scattering by other electrons or by spins. A mean resistivity is that of the mean conductivity. A mean free path is the Fermi surface's ρλ over the resistivity, unless it's weighted by the current.", "lab_check": "This method missed its lab check. At room temperature the main method differed from the measured phonon-limited resistivities of 10 compounds by a factor of 1.6 on average (7 too low). Studies of one compound can differ by 70%. It differed from 16 less certain values, most of which include defects' resistance, by a factor of 1.9 on average (15 too low).", "conventional_cell_by_method": {"r²SCAN": {"a_A": 3.4119, "b_A": 19.7281, "c_A": 4.3497}, "PBEsol": {"a_A": 3.3939, "b_A": 19.533, "c_A": 4.3212}, "RPBE": {"a_A": 3.4452, "b_A": 19.8764, "c_A": 4.3951}}, "primitive_cell_in_r²SCAN": {"vectors_A": [[1.7059, -9.8641, 0.0], [1.7059, 9.8641, 0.0], [0.0, 0.0, 4.3497]], "fractional_sites": [["Zr", 0.9389, 0.0611, 0.25], ["Zr", 0.0611, 0.9389, 0.75], ["Zr", 0.1951, 0.8049, 0.25], ["Zr", 0.8049, 0.1951, 0.75], ["Ir", 0.5565, 0.4435, 0.25], ["Ir", 0.4435, 0.5565, 0.75], ["Ir", 0.3321, 0.6679, 0.25], ["Ir", 0.6679, 0.3321, 0.75]]}, "by_method": {"r²SCAN": {"resistivity_uohm_cm": {"295 K": {"along a": 7.33, "along b": 42.3, "along c": 14.5, "mean": 13.1}, "373 K": {"along a": 9.39, "along b": 54.2, "along c": 18.6, "mean": 16.8}, "673 K": {"along a": 17.4, "along b": 101.0, "along c": 34.2, "mean": 31.0}}, "at_295_K": {"mean_free_path_nm": {"along a": 13.2, "along b": 11.2, "along c": 14.3}, "current_weighted_mean_free_path_nm": {"along a": 13.8, "along b": 12.9, "along c": 15.6}}, "on_the_0_K_Fermi_surface": {"electron_phonon_coupling": 0.199, "transport_coupling": {"along a": 0.222, "along b": 0.219, "along c": 0.193}, "log_mean_phonon_meV": 12.0, "squared_plasma_energy_eV2": {"along a": 34.2, "along b": 5.8, "along c": 14.6}}}, "PBEsol": {"resistivity_uohm_cm": {"295 K": {"along a": 7.94, "along b": 40.0, "along c": 15.0, "mean": 13.8}, "373 K": {"along a": 10.2, "along b": 51.3, "along c": 19.1, "mean": 17.7}, "673 K": {"along a": 19.1, "along b": 97.1, "along c": 35.6, "mean": 33.0}}, "at_295_K": {"mean_free_path_nm": {"along a": 12.0, "along b": 10.2, "along c": 13.2}, "current_weighted_mean_free_path_nm": {"along a": 12.7, "along b": 12.0, "along c": 14.4}}, "on_the_0_K_Fermi_surface": {"electron_phonon_coupling": 0.209, "transport_coupling": {"along a": 0.229, "along b": 0.227, "along c": 0.199}, "log_mean_phonon_meV": 11.8, "squared_plasma_energy_eV2": {"along a": 32.5, "along b": 6.37, "along c": 14.6}}}, "RPBE": {"resistivity_uohm_cm": {"295 K": {"along a": 8.06, "along b": 43.4, "along c": 15.8, "mean": 14.3}, "373 K": {"along a": 10.3, "along b": 55.7, "along c": 20.2, "mean": 18.3}, "673 K": {"along a": 19.3, "along b": 105.0, "along c": 37.5, "mean": 34.0}}, "at_295_K": {"mean_free_path_nm": {"along a": 12.2, "along b": 10.2, "along c": 13.1}, "current_weighted_mean_free_path_nm": {"along a": 12.9, "along b": 11.9, "along c": 14.3}}, "on_the_0_K_Fermi_surface": {"electron_phonon_coupling": 0.201, "transport_coupling": {"along a": 0.218, "along b": 0.22, "along c": 0.194}, "log_mean_phonon_meV": 11.6, "squared_plasma_energy_eV2": {"along a": 30.6, "along b": 5.7, "along c": 13.6}}}, "r²SCAN with spin–orbit coupling": {"resistivity_uohm_cm": {"295 K": {"along a": 8.56, "along b": 55.6, "along c": 18.6, "mean": 15.9}, "373 K": {"along a": 10.9, "along b": 70.9, "along c": 23.7, "mean": 20.2}, "673 K": {"along a": 19.7, "along b": 131.0, "along c": 43.2, "mean": 36.8}}, "at_295_K": {"mean_free_path_nm": {"along a": 11.6, "along b": 9.74, "along c": 11.9}, "current_weighted_mean_free_path_nm": {"along a": 12.2, "along b": 10.9, "along c": 13.0}}, "on_the_0_K_Fermi_surface": {"electron_phonon_coupling": 0.211, "transport_coupling": {"along a": 0.234, "along b": 0.24, "along c": 0.213}, "log_mean_phonon_meV": 12.1, "squared_plasma_energy_eV2": {"along a": 30.6, "along b": 4.79, "along c": 12.6}}}}, "mean_resistivity_at_295_K": {"range_across_methods_as_percent_of_their_mean": 20.0, "over_copper's_in_the_same_functional": {"r²SCAN": 7.9, "PBEsol": 8.5, "RPBE": 7.64, "r²SCAN with spin–orbit coupling": 9.6}}, "convergence_in_r²SCAN_at_295_K": {"meshes": {"electrons": [16, 16, 15], "phonons": [4, 4, 3], "scattering": [16, 16, 16]}, "compared_with": "only a scattering mesh of half the divisions", "largest_change_of_the_resistivity_along_an_axis_percent": -0.9}, "run_times": ["r²SCAN relaxation of the crystal, with a search for lower electronic states, in the DFT code (8 atoms): 349 s on 32 vCPUs (AMD EPYC).", "PBEsol relaxation of the crystal, with a search for lower electronic states, in the DFT code (8 atoms): 236 s on 32 vCPUs (Intel Xeon).", "RPBE relaxation of the crystal, with a search for lower electronic states, in the DFT code (8 atoms): 319 s on 32 vCPUs (Intel Xeon).", "r²SCAN phonons and phonon-limited resistivity, in the DFT code, 2 runs (8 atoms): 8,206 to 17,875 s each on 32 vCPUs (AMD EPYC 9755, Intel Xeon).", "PBEsol phonons and phonon-limited resistivity, in the DFT code (8 atoms): 1,933 s on 32 vCPUs (AMD EPYC).", "RPBE phonons and phonon-limited resistivity, in the DFT code, 2 runs (8 atoms): 147 to 157 s each on one H100.", "r²SCAN with spin–orbit coupling phonons and phonon-limited resistivity, in the DFT code, 2 runs (8 atoms): 3,447 to 3,686 s each on one H100.", "PBEsol phonons and phonon-limited resistivity, in the DFT code (8 atoms): 147 s on one H100."]}